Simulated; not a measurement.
{"material": "amorphous HfAl₂O₅", "defect": "Co in place of Al", "method": "These results are calculated by density functional theory, in the hybrid HSE06 unless a key names another functional. The film is modelled by 6 periodic cells, with no surface, which were chosen from 8 for a low energy and a wide gap. First the learned potential PET-MAD-S 1.6 quenched them from the melt at about 70 K/ps, with springs to keep hot anions from pairing. r²SCAN then aged each by keeping whichever of over 100 local disturbances lowered it, and r²SCAN+rVV10 relaxed it to zero stress. Plain r²SCAN then relaxed its atoms once more. Each site is a random Al atom of a cell. The film only relaxes about the defect, and isn't melted or annealed with it, so an impurity that was there during growth may be bonded otherwise. Our plane-wave PAW DFT code relaxed each charge at fixed volume and spin, first in r²SCAN (500 eV) from distorted starts and from the neighbouring charges' structures, and then in HSE06 (450 eV) from the best of those, at the k-point (¼, ¼, ¼), with Γ too for the band edges. Spin–orbit coupling and zero-point motion are left out. Charged cells have Kumagai and Oba's correction, and vertical levels that of Gake et al., both in our own code, with the film's dielectric constants from perturbation theory in r²SCAN, at Γ in one to three of its cells.", "known_error": "In our tests, mostly on vacancies, H and main-group guests in oxides and nitrides, a site's thermodynamic level in HSE06 moved by 0.05 eV in VASP at the same structures (root mean square), by 0.2 in a cell four times as large, and by 0.2 with 60% more starts, which moved a mean of six sites by 0.1. Most hardly moved, and a few by 1 eV or more. Those starts moved HSE06's vertical levels by 0.4 eV, and formation energies in both HSE06 and r²SCAN by 0.2, apart from two sites in Si₃N₄. Where we compared them, HSE06's gaps of such cells lay from about 1.5 eV under measured ones (SiO₂ and AlN) to about 1 over (Nb₂O₅), so whether a level near an edge is in a real film's gap isn't settled.", "check_against_measurements": "In HSE06, eleven vertical levels in amorphous oxides were 0.9 eV from measured absorption, photoemission and detrapping energies (root mean square), which misses our bar of 0.6, though an absorption also has the attraction that these leave out. The error in a change was 1.2 eV, against 2.1 for predicting none. HSE06's thermodynamic levels in two silicate glasses failed against redox potentials in melts: under 80% of pairs were in order, and changes were worse than predicting none. A melt compensates each charge and these cells don't, and the errors follow the defect's charge, by about 1 eV for each unit.", "definitions": "A level is the Fermi level at which two relaxed charges are equal in energy, whatever barrier lies between them. A vertical level keeps the atoms of its first charge, and has no attraction between electron and hole. Each method's edges are its own highest filled and lowest empty levels of the same cell with nothing added. They can be tail states, and they and the film's own traps can lie on the miscoordinated atoms that a fast quench leaves. U is the level at which a charge gains an electron less that at which it loses one. It is given only at sites where every carrier is on or beside the defect, and the spin on the Co changes in both steps with no bond between anions made or broken, so its mean needn't be the difference of the mean levels. A carrier counts as spread if under about half of it lies in a sphere of 15 atoms' volume. So small a cell can't hold a shallow, hydrogen-like state. A state with no unpaired electron is spin-restricted. Each method has its own state of each charge, which is the lowest that it found, except that one with a spread carrier has to be 0.7 eV lower to count, and one with a carrier trapped elsewhere 0.5 eV. Charges that weren't tried can be lower, as the film itself can trap further carriers. A bond is any contact within 0.45 Å of the covalent radii's sum that no third atom bridges at over 80°. Formation energies have the Fermi level at the method's own valence edge, and exchange atoms with fcc Co and fcc Al. They leave out what the glass itself gained, where undoing the defect shows a gain. If the Co held all the change, its formal valence would be the charge plus 3. An atom's spin or share is that in its Voronoi cell.", "charges_tried": ["+1", "0", "−1", "−2"], "site": "2 of 6", "place_angstrom": [9.05, 7.23, 0.06], "bonds_of_the_Al_that_was_there_in_r2scan": "O at 1.88, O at 1.89, O at 1.92, O at 1.93, O at 1.98, O at 2.01 Å", "the_host_cells_atoms_by_number_of_bonds_in_r2scan": {"Al": {"4": 13, "5": 8, "6": 7}, "Hf": {"6": 6, "7": 7, "8": 1}, "O": {"2": 2, "3": 49, "4": 19}}, "structure_before_relaxing_made_from_the_r2scan_host": {"lattice_angstrom": [[10.732, -0.236, -0.228], [-0.23, 10.615, 0.02], [-0.227, 0.023, 10.949]], "positions_angstrom": {"Al1": [4.7, 9.43, 9.65], "Al2": [2.92, 1.14, 8.83], "Al3": [5.49, 3.4, 0.52], "Al4": [5.31, 6.59, 3.25], "Al5": [2.24, 4.52, 8.93], "Al6": [5.73, 9.26, 7.14], "Al7": [6.22, 8.2, 0.74], "Al8": [2.58, 7.55, 4.81], "Al9": [5.25, 9.54, 4.17], "Al10": [7.95, 2.32, 3.15], "Al11": [4.5, 2.11, 3.25], "Al12": [7.86, 7.38, 3.32], "Al13": [5.04, 6.18, 6.59], "Al14": [5.91, 1.43, 9.15], "Al15": [9.43, 2.27, 7.7], "Al16": [-0.6, 1.37, 5.15], "Al17": [4.65, 0.27, 1.13], "Al18": [2.67, 4.89, 3.55], "Al19": [5.08, 3.78, 8.22], "Al20": [10.55, 3.86, 3.59], "Al21": [0.62, 2.43, 10.45], "Al22": [8.09, 4.91, 1.52], "Al23": [1.06, 1.83, 2.57], "Al24": [8.66, 4.99, 9.36], "Al25": [5.43, 4.01, 4.84], "Al26": [6.66, 6.83, 8.88], "Al27": [0.74, 5.28, 6.14], "Hf28": [8.53, -0.19, 9.1], "Hf29": [0.55, 10.45, 7.16], "Hf30": [2.9, 3.01, 6.3], "Hf31": [6.69, 1.67, 5.87], "Hf32": [3.79, 6.57, 0.07], "Hf33": [2.6, 7.97, 8.03], "Hf34": [10.46, 7.96, 4.89], "Hf35": [9.47, 9.7, 1.72], "Hf36": [1.23, 9.52, 10.48], "Hf37": [2.37, 10.08, 3.18], "Hf38": [0.43, 5.35, 0.76], "Hf39": [8.85, 2.06, 0.38], "Hf40": [9.8, 7.6, 8.19], "Hf41": [8.47, 5.2, 6.17], "O42": [7.37, 1.32, 10.04], "O43": [5.61, 3.12, 9.79], "O44": [8.56, 1.0, 2.12], "O45": [9.34, 3.96, -0.15], "O46": [6.26, 10.12, 8.63], "O47": [1.96, 6.53, 0.77], "O48": [9.52, 6.05, 1.44], "O49": [4.96, 7.33, 1.59], "O50": [9.13, 8.64, 3.42], "O51": [10.24, 9.81, 8.72], "O52": [1.07, 6.51, 4.94], "O53": [5.51, 7.72, 10.0], "O54": [2.69, 1.59, 3.19], "O55": [4.2, 3.96, 3.42], "O56": [10.38, 6.22, 6.79], "O57": [1.9, 4.11, 4.96], "O58": [4.45, 4.78, 0.48], "O59": [4.18, 9.16, 7.9], "O60": [0.35, -0.11, 5.1], "O61": [10.02, 4.21, 5.24], "O62": [8.95, 3.92, 7.9], "O63": [4.89, 0.15, 2.99], "O64": [1.16, 4.1, 10.24], "O65": [5.64, 5.45, 8.22], "O66": [8.44, 1.53, 4.71], "O67": [5.61, 9.82, 0.44], "O68": [3.46, 6.46, 3.61], "O69": [-0.24, 8.7, 0.62], "O70": [7.01, 5.95, 2.56], "O71": [1.09, 4.65, 2.64], "O72": [3.33, 3.12, 8.55], "O73": [2.4, 1.25, 7.08], "O74": [1.44, 8.68, 6.45], "O75": [8.18, 8.29, 9.41], "O76": [8.15, 6.2, 7.97], "O77": [7.16, 3.35, 1.19], "O78": [6.3, 2.51, 3.73], "O79": [7.91, 8.2, 1.21], "O80": [7.03, 3.76, 5.82], "O81": [9.57, 8.8, 6.56], "O82": [0.73, 0.12, 2.37], "O83": [0.29, 2.5, 1.15], "O84": [4.73, 2.02, 1.36], "O85": [9.45, 0.06, -0.01], "O86": [5.92, 10.25, 5.67], "O87": [3.42, 6.95, 6.39], "O88": [2.99, 6.09, 9.05], "O89": [5.65, 2.14, 7.56], "O90": [9.93, 6.18, 9.88], "O91": [-0.16, 1.77, 6.82], "O92": [1.49, 4.33, 7.38], "O93": [4.53, 2.18, 5.2], "O94": [6.24, 8.18, 3.67], "O95": [9.89, 1.83, 9.33], "O96": [4.4, 0.63, 9.7], "O97": [8.98, 3.76, 2.75], "O98": [2.82, 10.04, 1.22], "O99": [1.99, 10.06, 8.61], "O100": [8.11, 1.12, 7.39], "O101": [6.15, 7.59, 7.14], "O102": [7.46, 5.95, 10.43], "O103": [1.76, 1.18, 10.21], "O104": [3.13, 8.56, 10.18], "O105": [1.31, 8.53, 3.74], "O106": [0.9, 7.92, 9.18], "O107": [0.13, 2.37, 3.92], "O108": [3.63, 9.02, 4.52], "O109": [5.69, 5.81, 4.9], "O110": [8.69, 6.62, 4.74], "O111": [4.43, 4.34, 6.48], "Co112": [9.05, 7.23, 0.06]}}, "gap_in_hse06_ev": 5.89, "gap_in_r2scan_ev": 4.81, "levels": [{"charges": "+1/0", "above_valence_edge_in_hse06_ev": 0.92, "below_conduction_edge_in_hse06_ev": 4.97, "above_valence_edge_in_r2scan_ev": 0.59}, {"charges": "0/−1", "above_valence_edge_in_hse06_ev": 2.41, "below_conduction_edge_in_hse06_ev": 3.48, "above_valence_edge_in_r2scan_ev": 2.22}, {"charges": "−1/−2", "above_valence_edge_in_hse06_ev": 4.69, "below_conduction_edge_in_hse06_ev": 1.19, "above_valence_edge_in_r2scan_ev": 3.52}], "vertical_levels": [{"from_charge": "+1", "to_charge": "0", "above_valence_edge_in_hse06_ev": 1.96, "below_conduction_edge_in_hse06_ev": 3.93}, {"from_charge": "0", "to_charge": "+1", "above_valence_edge_in_hse06_ev": -0.04, "below_conduction_edge_in_hse06_ev": 5.92, "notes_on_hse06": ["Here it lies within the valence band."]}, {"from_charge": "0", "to_charge": "−1", "above_valence_edge_in_hse06_ev": 4.63, "below_conduction_edge_in_hse06_ev": 1.25}, {"from_charge": "−1", "to_charge": "0", "above_valence_edge_in_hse06_ev": 0.9, "below_conduction_edge_in_hse06_ev": 4.99}, {"from_charge": "−1", "to_charge": "−2", "above_valence_edge_in_hse06_ev": 5.86, "below_conduction_edge_in_hse06_ev": 0.03}, {"from_charge": "−2", "to_charge": "−1", "above_valence_edge_in_hse06_ev": 3.42, "below_conduction_edge_in_hse06_ev": 2.46}], "u_by_charge_in_hse06_ev": {"0": 1.5, "−1": 2.28}, "states_in_hse06": [{"charge": "+1", "unpaired_electrons": 1, "carriers": "on or beside the defect", "lowest_of_the_charges_tried_at_fermi_levels": "below 0.92 eV", "formation_energy_in_r2scan_ev": 4.22, "correction_included_in_hse06_ev": 0.21, "bonds_of_the_added_Co": "O at 1.83, O at 1.84, O at 1.87, O at 1.91, O at 1.91, O at 1.97 Å", "atoms_with_most_spin": [{"atom": "Co112", "spin": 0.95}, {"atom": "O69", "spin": 0.13, "from_the_added_atom_angstrom": 1.8, "bonds": "Co at 1.83, Hf at 2.13, Hf at 2.30 Å"}], "other_minima": [{"uncorrected_energy_over_this_in_hse06_ev": 0.59, "unpaired_electrons": 5}, {"uncorrected_energy_over_this_in_hse06_ev": 0.66, "unpaired_electrons": 3}], "unpaired_electrons_tried_in_either_method": [1, 3, 5], "starts": {"HSE06": 3, "r²SCAN": 11}, "largest_force_ev_per_angstrom": 0.014}, {"charge": "0", "unpaired_electrons": 0, "carriers": "on or beside the defect", "lowest_of_the_charges_tried_at_fermi_levels": "above 0.92 eV and below 2.41 eV", "formation_energy_in_r2scan_ev": 4.81, "bonds_of_the_added_Co": "O at 1.88, O at 1.89, O at 1.92, O at 1.94, O at 1.99, O at 2.00 Å", "other_minima": [{"uncorrected_energy_over_this_in_hse06_ev": 0.31, "unpaired_electrons": 4}, {"uncorrected_energy_over_this_in_hse06_ev": 0.44, "unpaired_electrons": 2}], "unpaired_electrons_tried_in_either_method": [0, 2, 4], "starts": {"HSE06": 3, "r²SCAN": 12}, "largest_force_ev_per_angstrom": 0.027}, {"charge": "−1", "unpaired_electrons": 3, "carriers": "on or beside the defect", "lowest_of_the_charges_tried_at_fermi_levels": "above 2.41 eV and below 4.69 eV", "formation_energy_in_r2scan_ev": 7.03, "correction_included_in_hse06_ev": 0.05, "bonds_of_the_added_Co": "O at 2.03, O at 2.08, O at 2.10, O at 2.12, O at 2.13, O at 2.14 Å", "atoms_with_most_spin": [{"atom": "Co112", "spin": 2.69}], "other_minima": [{"uncorrected_energy_over_this_in_hse06_ev": 0.63, "unpaired_electrons": 1}], "unpaired_electrons_tried_in_either_method": [1, 3], "starts": {"HSE06": 2, "r²SCAN": 12}, "largest_force_ev_per_angstrom": 0.029, "relaxed_positions_of_atoms_that_moved_over_0.15_angstrom": {"O69": [-0.08, 8.82, 0.67], "O75": [8.1, 8.32, 9.27], "O79": [7.83, 8.28, 1.4], "O90": [10.02, 6.05, 9.76]}}, {"charge": "−2", "unpaired_electrons": 2, "carriers": "on or beside the defect", "lowest_of_the_charges_tried_at_fermi_levels": "above 4.69 eV", "formation_energy_in_r2scan_ev": 10.55, "correction_included_in_hse06_ev": 0.4, "bonds_of_the_added_Co": "O at 2.11, O at 2.13, O at 2.17, O at 2.17, O at 2.22, O at 2.25 Å", "atoms_with_most_spin": [{"atom": "Co112", "spin": 1.94}], "unpaired_electrons_tried_in_either_method": [0, 2, 4], "starts": {"HSE06": 1, "r²SCAN": 12}, "largest_force_ev_per_angstrom": 0.035, "relaxed_positions_of_atoms_that_moved_over_0.15_angstrom": {"Hf35": [9.57, 9.5, 1.62], "O48": [9.58, 5.98, 1.6], "O69": [0.09, 8.79, 0.65], "O75": [8.05, 8.36, 9.21], "O79": [7.8, 8.28, 1.43], "O90": [10.07, 6.0, 9.7], "O102": [7.41, 5.77, 10.38]}}]}